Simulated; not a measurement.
{"material": "amorphous Al₅₃B₃₉P₈ oxide", "family": "silicate glasses and oxynitrides", "design": {"base": "Al", "second": "P", "second_percent": 8, "third": "B", "third_percent": 39, "fourth": null, "fourth_percent": 0, "nitrogen": 0}, "nominal_atomic_percent": {"Al": 20.54, "B": 15.12, "O": 61.24, "P": 3.1}, "method": "One cell of this glass, which learned potentials quenched from the melt and DFT then relaxed. One cell's values scatter about the glass's. Springs kept the hot anions from pairing. So fast a quench leaves more disorder than a real glass has, and the composition may really crystallise or unmix. VASP then calculated the cells in r²SCAN+rVV10 at one k-point, without spin. A cell counts as relaxed if no force is over 0.15 eV/Å. A learned potential proposes how the ions follow a strain or a field, and directions in which it slides are pinned. That can leave one cell's modulus a fifth too high. The moduli are Voigt's averages, an upper bound. Neighbours are counted within 1.32 times the cation's usual distance to its three nearest anions, and their means are over the cations. The mean bond length averages each kind of bond's median. The formation energy is from the elements' crystals and molecules, whose runs had their own cutoff and k-meshes, with no correction. The electrons' responses are plain r²SCAN's. The spectrum is of independent electrons on a finer mesh, with the empty bands raised by HSE06's shift. Tauc's line is fitted where α is 30,000 to 200,000 per cm, and no gap is given where it ends well below the cells' lowest transitions. The index is at 633 nm, from ε∞ in a finite field, with that spectrum's dispersion.", "check_against_measurements": {"summary": "Against measurements on dense films and bulk glasses of oxides and oxynitrides, this method's mean error, and its root-mean-square error in a change, were: density 1% low and 5% (45 cases); Young's modulus 18% low and 21% (29 cases); index 1% high and 3% (34 cases); dielectric constant κ 3% low and 37% (76 cases); Tauc gap 13% low and 23% (31 cases, and 1 with no value). Over amorphous materials of all sorts, they were 1% high and 2% for 50 bond lengths, and 1% high and 13% for 53 coordination numbers. No formation energy or thermal conductivity was compared.", "properties": {"density": {"bar": "met", "least_change_taken_as_resolved": "12%"}, "Young's modulus": {"bar": "missed, with an error in a change of 21% (23% among films), against a bar of 11% and 64% for predicting no change", "least_change_taken_as_resolved": "26%"}, "refractive index": {"bar": "missed, with an error in a change of 4.1% among films, against a bar of 3.5% and 19% for predicting no change", "least_change_taken_as_resolved": "7%"}, "dielectric constant κ": {"bar": "missed, with an error in a change of 37% (45% among films), against a bar of 15% and 90% for predicting no change", "least_change_taken_as_resolved": "57%"}, "Tauc gap": {"bar": "missed, with an error in a change of 23%, against a bar of 9% and 39% for predicting no change", "least_change_taken_as_resolved": "26%"}, "mean bond length": {"bar": "missed, with an error in a change of 2.7% among films, against a bar of 2% and 22% for predicting no change", "least_change_taken_as_resolved": "4%"}, "mean coordination number": {"bar": "missed, with an error in a change of 13% (15% among films), against a bar of 10% and 69% for predicting no change", "least_change_taken_as_resolved": "17%"}}}, "atoms_in_the_cell": {"Al": 20, "B": 15, "O": 60, "P": 3}, "density_g_per_cm3": 2.595, "youngs_modulus_gpa": 87.394, "mean_coordination": 3.921, "mean_bond_length_angstrom": 1.647, "formation_energy_ev_per_atom": -2.86, "static_dielectric_constant": 5.58, "refractive_index": 1.574, "tauc_gap_ev": 6.744, "bulk_modulus_gpa": 58.831, "shear_modulus_gpa": 34.89, "electronic_dielectric_constant": 2.448, "hse06_gap_between_levels_at_gamma_ev": 6.062, "failures": [], "structure_from_the_learned_potential": {"cubic_cell_side_angstrom": 10.396, "positions_angstrom": {"Al": [[6.683, 4.746, 0.41], [3.195, 8.482, 3.787], [9.213, 6.109, 0.698], [1.855, 6.11, 5.833], [7.332, 0.519, 2.407], [0.756, 9.065, 5.862], [5.818, 8.725, 3.254], [9.97, 5.879, 3.545], [5.071, 6.024, 6.366], [7.369, 10.114, 7.881], [2.427, 2.944, 4.873], [0.936, 7.697, 0.938], [2.53, 0.17, 0.252], [4.035, 1.108, 3.175], [4.383, 0.908, 8.238], [0.187, 6.682, 8.244], [2.962, 3.135, 9.864], [1.132, 1.796, 2.456], [4.036, 6.451, 1.644], [10.075, 3.578, 4.978]], "B": [[6.414, 7.076, 0.062], [6.208, 2.805, 2.27], [3.024, 0.183, 5.748], [8.708, 5.43, 6.571], [5.247, 9.156, 9.651], [8.185, 0.959, 5.293], [8.417, 1.23, 10.186], [8.355, 3.92, 2.531], [7.28, 7.511, 6.995], [2.853, 6.6, 8.111], [7.672, 7.112, 4.62], [3.425, 3.859, 2.348], [2.984, 8.116, 10.11], [0.177, 1.492, 6.105], [3.625, 5.591, 4.3]], "O": [[2.725, 6.844, 4.416], [1.736, 5.843, 8.295], [10.289, 6.979, 9.973], [3.529, 5.191, 2.793], [10.009, 8.798, 1.72], [2.432, 9.397, 5.247], [0.286, 2.763, 1.258], [3.406, 0.256, 7.011], [2.68, 0.913, 1.926], [3.432, 1.4, 9.639], [5.575, 4.447, 6.944], [7.977, 8.531, 7.473], [0.894, 0.843, 10.286], [7.549, 0.628, 6.426], [6.601, 4.086, 9.192], [3.657, 2.923, 3.311], [7.859, 0.595, 4.058], [4.104, 4.042, 8.91], [7.964, 6.627, 5.986], [9.39, 1.806, 5.411], [8.302, 4.577, 1.29], [4.472, 7.704, 2.709], [0.422, 0.237, 6.514], [0.798, 7.554, 6.735], [0.427, 5.402, 4.999], [1.257, 3.167, 9.383], [6.698, 8.018, 4.593], [4.469, 9.846, 3.729], [3.414, 6.439, 6.868], [0.995, 2.622, 6.16], [0.116, 6.289, 1.923], [0.288, 0.395, 3.104], [6.032, 7.151, 7.271], [7.612, 6.43, 10.391], [9.316, 2.232, 9.613], [4.057, 9.236, 10.383], [7.351, 3.125, 2.972], [3.142, 1.274, 4.892], [4.93, 5.81, 4.664], [8.146, 1.342, 1.098], [5.713, 3.64, 1.359], [6.808, 9.342, 2.033], [3.388, 7.568, 8.883], [1.788, 8.733, 2.652], [2.706, 7.048, 0.701], [9.22, 5.749, 7.769], [5.547, 10.015, 8.615], [8.714, 4.298, 5.919], [9.38, 4.18, 3.348], [3.008, 3.674, 1.099], [6.214, 8.267, 9.931], [10.321, 8.667, 4.313], [1.806, 8.936, 10.245], [5.715, 1.529, 2.521], [2.874, 4.625, 5.178], [1.072, 2.919, 3.769], [8.409, 6.645, 3.62], [5.499, 2.203, 7.941], [7.986, 0.317, 9.344], [5.462, 6.186, 0.595]], "P": [[5.463, 3.7, 8.244], [0.337, 2.263, 10.205], [0.337, 9.285, 2.959]]}}, "structure_relaxed_by_dft": {"cubic_cell_side_angstrom": 10.394, "positions_angstrom": {"Al": [[6.675, 4.748, 0.431], [3.192, 8.471, 3.784], [9.219, 6.093, 0.699], [1.862, 6.095, 5.826], [7.322, 0.513, 2.4], [0.758, 9.045, 5.878], [5.808, 8.72, 3.249], [9.966, 5.87, 3.546], [5.073, 6.034, 6.375], [7.371, 10.113, 7.882], [2.424, 2.934, 4.86], [0.931, 7.701, 0.941], [2.529, 0.184, 0.225], [4.026, 1.099, 3.16], [4.393, 0.926, 8.229], [0.193, 6.661, 8.253], [2.959, 3.163, 9.845], [1.129, 1.784, 2.454], [4.031, 6.441, 1.632], [10.074, 3.566, 4.975]], "B": [[6.407, 7.081, 0.062], [6.196, 2.808, 2.284], [3.024, 0.178, 5.743], [8.7, 5.416, 6.575], [5.25, 9.174, 9.65], [8.177, 0.954, 5.286], [8.415, 1.237, 10.184], [8.356, 3.908, 2.534], [7.276, 7.52, 6.998], [2.861, 6.591, 8.131], [7.658, 7.099, 4.62], [3.43, 3.863, 2.33], [2.981, 8.125, 10.11], [0.179, 1.481, 6.108], [3.632, 5.584, 4.293]], "O": [[2.732, 6.838, 4.421], [1.745, 5.839, 8.344], [10.279, 6.978, 9.975], [3.539, 5.19, 2.796], [10.0, 8.795, 1.734], [2.431, 9.38, 5.252], [0.294, 2.744, 1.248], [3.414, 0.274, 7.003], [2.667, 0.903, 1.908], [3.431, 1.426, 9.621], [5.627, 4.485, 6.967], [7.991, 8.531, 7.478], [0.893, 0.849, 10.233], [7.546, 0.627, 6.427], [6.598, 4.068, 9.22], [3.639, 2.91, 3.285], [7.853, 0.586, 4.047], [4.108, 4.054, 8.884], [7.946, 6.615, 5.992], [9.389, 1.797, 5.405], [8.306, 4.558, 1.285], [4.471, 7.692, 2.705], [0.422, 0.224, 6.518], [0.808, 7.528, 6.744], [0.433, 5.398, 4.994], [1.25, 3.186, 9.373], [6.687, 8.012, 4.585], [4.458, 9.838, 3.727], [3.407, 6.413, 6.879], [0.997, 2.616, 6.152], [0.118, 6.289, 1.928], [0.293, 0.387, 3.11], [6.017, 7.187, 7.262], [7.609, 6.436, 0.037], [9.312, 2.253, 9.609], [4.057, 9.267, 10.381], [7.346, 3.122, 2.984], [3.13, 1.264, 4.873], [4.937, 5.803, 4.677], [8.137, 1.348, 1.101], [5.694, 3.664, 1.391], [6.786, 9.338, 2.018], [3.398, 7.579, 8.883], [1.781, 8.722, 2.657], [2.698, 7.053, 0.706], [9.22, 5.741, 7.771], [5.559, 10.034, 8.61], [8.721, 4.285, 5.918], [9.384, 4.172, 3.349], [3.011, 3.712, 1.074], [6.201, 8.262, 9.909], [10.322, 8.658, 4.324], [1.801, 8.944, 10.244], [5.706, 1.523, 2.517], [2.877, 4.609, 5.172], [1.066, 2.908, 3.762], [8.403, 6.626, 3.624], [5.501, 2.223, 7.919], [8.002, 0.317, 9.338], [5.445, 6.182, 0.576]], "P": [[5.478, 3.713, 8.246], [0.338, 2.268, 10.185], [0.336, 9.277, 2.97]]}}, "run_times": ["melt and quench on the learned potential PET-MAD-S 1.6 (with VASP's single points, to correct its pressure), 6 runs (98 atoms): 5,351 to 5,661 s each on 4 vCPUs (AMD EPYC).", "r²SCAN+rVV10 relaxation in VASP, 6 runs (98 atoms): 253 to 422 s each on 16 vCPUs (AMD EPYC).", "r²SCAN response to a field in VASP, 4 runs (98 atoms): 511 to 897 s each on 16 vCPUs (AMD EPYC, Intel Xeon).", "r²SCAN+rVV10 force constants in VASP, 4 runs (98 atoms): 330 to 657 s each on 16 vCPUs (AMD EPYC, Intel Xeon).", "r²SCAN+rVV10 elastic constants in VASP, 6 runs (98 atoms): 640 to 855 s each on 16 vCPUs (AMD EPYC).", "HSE06 levels in VASP, 4 runs (98 atoms): 86 to 117 s each on 16 vCPUs (AMD EPYC, Intel Xeon).", "r²SCAN optical spectrum in VASP, 4 runs (98 atoms): 209 to 482 s each on 16 vCPUs (AMD EPYC)."]}